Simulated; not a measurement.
{"formula": "Mo3Sb7", "space_group": "Im-3m", "property": "plasma frequency and Fermi velocity", "method": {"name": "r²SCAN", "program": "The DFT code and BoltzTraP2 26.3.1", "known_error": "In our tests on 28 metals, its plasma frequencies missed the measured ones by 13% in the median and were mostly too high, most of all in the magnets Fe and FeSn, at 1.7 and 2.6 times the measured."}, "notes": ["BoltzTraP2 interpolated the bands from 328 irreducible k-points. The sums over the Fermi surface are at 300 K, without spin–orbit coupling. The plasma frequency is Drude's, unscreened. All electrons are taken to have one mean free path λ, which isn't calculated. Correlations that make electrons heavier are left out."], "values": {"plasma_frequency_eV": 2.33, "rms_fermi_velocity_1e5_m_per_s": 2.33, "resistivity_times_mean_free_path_1e-16_ohm_m2": 22.9}, "structure": {"cell": {"a": 9.62}, "sites": [["Mo", "12e", 0.342, 0, 0], ["Sb", "12d", 0.25, 0, 0.5], ["Sb", "16f", 0.1607, 0.1607, 0.1607]], "relaxed_in": "r²SCAN", "starting_structure": "a calculated one from the Materials Project"}, "ground_state": {"method": "r²SCAN", "program": "dft", "energy_above_hull_meV_per_atom": 1, "magnetic_order": "none"}, "run_times": {"this_property": ["r²SCAN single point with band energies, 9 runs (20 atoms, 5×5×5 k-mesh): from 8 s (bands at 16 k-points) to 60 s (bands at 320 k-points) on 16 vCPUs (AMD EPYC), summing to 5.3 min.", "BoltzTraP2, band interpolation and Boltzmann transport, 5 runs (20 atoms, 9 bands): from 3 s (16 irreducible k-points) to 7 s (328 irreducible k-points) on 4 vCPUs (Intel Xeon), summing to 20 s.", "Together these used 87 vCPU-minutes."]}}